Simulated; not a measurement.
{"material": "amorphous B₆₁C₂₁N₁₈ at 2.033 g/cm³", "family": "covalent amorphous films", "design": {"base": "B", "second": "C", "second_percent": 21, "third": "N", "third_percent": 18, "fourth": null, "fourth_percent": 0, "packing": 67}, "nominal_atomic_percent": {"B": 61.0, "C": 21.0, "N": 18.0}, "method": "One cell of this glass, which learned potentials quenched from the melt and DFT then relaxed. One cell's values scatter about the glass's. Springs hindered gas molecules from forming while it was hot, and where there is Si they also hinder any O from bonding to C or H. The density is an input. So fast a quench leaves far more dangling bonds than a real film has, and the composition may really crystallise or unmix. VASP then calculated the cells in r²SCAN+rVV10 at one k-point, without spin. A cell counts as relaxed if no force is over 0.15 eV/Å. A learned potential proposes how the ions follow a strain or a field, and directions in which it slides are pinned. That can leave one cell's modulus a fifth too high. The moduli are Voigt's averages, an upper bound. Neighbours are counted within 0.4 Å of the sum of their covalent radii but not across four-membered rings, and their means are over the atoms other than hydrogen. The mean bond length averages each kind of bond's median, and leaves out bonds to hydrogen. The formation energy is from the elements' crystals and molecules, whose runs had their own cutoff and k-meshes, with no correction. The electrons' responses are plain r²SCAN's. The spectrum is of independent electrons on a finer mesh, with the empty bands raised by HSE06's shift. The index is at 633 nm, from ε∞ in a finite field, with that spectrum's dispersion. A defect's absorption can pull a cell's index below √ε∞.", "check_against_measurements": {"summary": "Against measurements on deposited films, at their measured densities, this method's mean error, and its root-mean-square error in a change, were: Young's modulus 15% high and 31% (9 cases, and 4 with no value); index 31% high and 76% (10 cases, and 7 with no value); dielectric constant κ 4% low and 23% (13 cases, and 1 with no value). Over amorphous materials of all sorts, they were 1% high and 2% for 50 bond lengths, and 1% high and 13% for 53 coordination numbers. The index did no better than predicting no change. No formation energy or thermal conductivity was compared.", "properties": {"Young's modulus": {"bar": "missed, with an error in a change of 31%, against a bar of 22% and 143% for predicting no change", "least_change_taken_as_resolved": "37%"}, "dielectric constant κ": {"bar": "missed, with an error in a change of 23%, against a bar of 15% and 40% for predicting no change", "least_change_taken_as_resolved": "27%"}, "mean bond length": {"bar": "missed, with an error in a change of 2.7% among films, against a bar of 2% and 22% for predicting no change", "least_change_taken_as_resolved": "4%"}, "mean coordination number": {"bar": "missed, with an error in a change of 13% (15% among films), against a bar of 10% and 69% for predicting no change", "least_change_taken_as_resolved": "17%"}}, "failed": {"refractive index": "an error in a change of 76%, against a bar of 3.5% and 18% for predicting no change"}}, "atoms_in_the_cell": {"B": 60, "C": 21, "N": 18}, "density_g_per_cm3": 2.033, "youngs_modulus_gpa": 215.255, "mean_coordination": 3.778, "mean_bond_length_angstrom": 1.617, "formation_energy_ev_per_atom": -0.157, "pressure_gpa": -4.01, "bulk_modulus_gpa": 145.198, "shear_modulus_gpa": 85.901, "failures": [], "structure_from_the_learned_potential": {"cubic_cell_side_angstrom": 9.802, "positions_angstrom": {"B": [[1.22, 1.153, 7.798], [2.714, 2.145, 3.862], [1.378, 1.85, 2.477], [8.841, 0.206, 0.963], [4.671, 0.764, 8.846], [6.839, 3.501, 9.194], [6.762, 9.799, 3.774], [8.647, 8.335, 0.142], [3.175, 3.177, 8.656], [1.685, 1.737, 0.224], [8.147, 1.53, 1.878], [6.882, 5.53, 2.66], [4.472, 5.77, 2.146], [9.358, 3.71, 5.682], [0.147, 6.949, 7.114], [6.377, 8.269, 9.202], [5.24, 7.753, 7.936], [1.763, 3.254, 6.782], [6.82, 0.176, 5.595], [4.361, 0.048, 0.666], [3.181, 9.468, 9.135], [2.19, 8.378, 6.05], [1.588, 9.44, 3.793], [8.198, 0.687, 4.571], [3.635, 7.685, 8.583], [5.048, 7.161, 9.57], [9.8, 8.952, 5.661], [5.489, 6.747, 6.546], [8.977, 3.04, 0.976], [4.176, 9.191, 7.645], [2.733, 3.753, 1.545], [5.62, 7.969, 2.397], [8.567, 0.802, 7.052], [2.075, 5.208, 8.117], [7.429, 2.703, 4.294], [0.673, 7.949, 1.864], [5.927, 9.541, 8.071], [6.103, 0.169, 0.029], [5.162, 1.96, 4.767], [8.051, 7.582, 2.456], [0.127, 1.575, 1.29], [9.372, 2.421, 9.205], [2.258, 6.254, 1.769], [0.19, 0.614, 9.535], [5.93, 4.619, 7.756], [6.253, 7.106, 4.313], [5.486, 8.527, 0.844], [5.909, 5.685, 0.248], [8.074, 8.485, 7.401], [3.111, 1.073, 5.859], [6.035, 4.65, 5.097], [0.355, 4.76, 7.95], [4.798, 8.966, 5.36], [3.016, 9.411, 1.525], [0.667, 3.907, 9.644], [9.45, 5.615, 1.673], [3.765, 8.172, 0.443], [3.115, 7.645, 2.062], [0.832, 1.351, 5.313], [8.053, 6.179, 8.585]], "C": [[9.286, 0.661, 5.633], [1.691, 7.242, 7.062], [6.933, 5.09, 8.969], [7.721, 2.436, 0.17], [7.187, 9.765, 7.066], [9.508, 1.347, 8.144], [2.507, 6.714, 8.032], [7.423, 1.001, 0.496], [1.84, 1.707, 6.484], [5.52, 3.239, 8.378], [9.013, 8.5, 1.575], [3.492, 9.342, 6.167], [5.571, 0.381, 4.738], [6.871, 8.168, 3.324], [7.851, 7.769, 8.815], [1.786, 0.488, 9.092], [1.97, 8.791, 2.418], [2.223, 3.209, 0.148], [1.44, 1.178, 3.893], [7.651, 1.346, 3.341], [4.507, 2.327, 8.528]], "N": [[3.181, 5.134, 1.815], [9.614, 4.358, 1.019], [2.724, 4.029, 7.558], [9.272, 5.915, 7.878], [1.235, 8.612, 4.97], [5.754, 5.276, 6.442], [6.443, 5.642, 4.098], [5.396, 7.585, 5.369], [6.083, 3.114, 4.737], [0.493, 3.965, 6.665], [3.715, 2.02, 4.858], [0.829, 6.512, 1.713], [8.533, 3.487, 4.731], [5.836, 5.293, 1.687], [2.458, 2.824, 2.608], [8.214, 6.124, 2.299], [9.163, 8.041, 6.579], [4.431, 7.134, 2.654]]}}, "structure_relaxed_by_dft": {"cubic_cell_side_angstrom": 9.802, "positions_angstrom": {"B": [[1.236, 1.201, 7.802], [2.775, 2.152, 3.875], [1.446, 1.829, 2.482], [8.794, 0.233, 0.976], [4.657, 0.771, 8.859], [6.815, 3.459, 9.122], [6.821, 0.006, 3.785], [8.532, 8.097, 0.179], [3.167, 3.182, 8.699], [1.686, 1.769, 0.269], [8.392, 1.596, 2.017], [6.87, 5.512, 2.667], [4.466, 5.773, 2.194], [9.406, 3.802, 5.613], [0.12, 6.904, 7.088], [6.357, 8.254, 9.214], [5.219, 7.748, 7.955], [1.812, 3.252, 6.759], [6.828, 0.081, 5.58], [4.352, 0.056, 0.697], [3.189, 9.487, 9.142], [2.207, 8.385, 6.079], [1.581, 9.476, 3.802], [8.261, 0.62, 4.561], [3.616, 7.696, 8.62], [5.033, 7.153, 9.594], [0.002, 8.953, 5.671], [5.495, 6.765, 6.561], [8.966, 3.053, 0.949], [4.167, 9.193, 7.663], [2.72, 3.781, 1.558], [5.609, 7.968, 2.4], [8.574, 0.768, 7.039], [2.121, 5.219, 8.121], [7.443, 2.748, 4.28], [0.659, 7.946, 1.854], [5.923, 9.542, 8.077], [6.104, 0.153, 0.021], [5.186, 1.952, 4.776], [8.031, 7.586, 2.438], [0.169, 1.531, 1.286], [9.306, 2.493, 9.106], [2.242, 6.273, 1.78], [0.208, 0.646, 9.503], [5.85, 4.635, 7.746], [6.309, 7.122, 4.335], [5.493, 8.536, 0.864], [5.86, 5.689, 0.295], [8.09, 8.474, 7.407], [3.136, 1.064, 5.888], [6.032, 4.677, 5.084], [0.257, 4.693, 7.913], [4.814, 8.977, 5.352], [3.044, 9.358, 1.616], [0.647, 3.926, 9.616], [9.431, 5.624, 1.662], [3.767, 8.195, 0.485], [3.123, 7.647, 2.061], [0.851, 1.362, 5.312], [7.97, 6.113, 8.547]], "C": [[9.31, 0.665, 5.625], [1.663, 7.229, 7.064], [6.864, 5.061, 8.983], [7.706, 2.407, 0.098], [7.186, 9.761, 7.07], [9.505, 1.36, 8.133], [2.485, 6.722, 8.058], [7.466, 0.989, 0.418], [1.856, 1.704, 6.488], [5.484, 3.23, 8.295], [8.998, 8.501, 1.504], [3.51, 9.337, 6.173], [5.587, 0.39, 4.746], [6.898, 8.179, 3.325], [7.814, 7.703, 8.778], [1.79, 0.532, 9.106], [1.886, 8.81, 2.426], [2.179, 3.246, 0.157], [1.462, 1.211, 3.908], [7.704, 1.38, 3.358], [4.474, 2.32, 8.536]], "N": [[3.164, 5.142, 1.823], [9.585, 4.358, 1.002], [2.723, 4.015, 7.58], [9.193, 5.847, 7.819], [1.257, 8.66, 5.005], [5.76, 5.287, 6.428], [6.468, 5.662, 4.1], [5.445, 7.611, 5.39], [6.101, 3.132, 4.715], [0.549, 4.007, 6.617], [3.74, 2.029, 4.904], [0.806, 6.511, 1.696], [8.571, 3.514, 4.692], [5.812, 5.263, 1.711], [2.533, 2.786, 2.589], [8.186, 6.136, 2.261], [9.156, 8.026, 6.576], [4.428, 7.127, 2.7]]}}, "run_times": ["melt and quenches on learned NEPs in LAMMPS, and an anneal on PET-MAD-S 1.6, 6 runs (99 to 101 atoms): 5,552 to 5,737 s each on 4 vCPUs (AMD EPYC).", "r²SCAN+rVV10 relaxation in VASP, 6 runs (99 to 101 atoms): 364 to 812 s each on 16 vCPUs (AMD EPYC, Intel Xeon).", "r²SCAN response to a field in VASP, 2 runs (99 to 101 atoms): 940 to 1,188 s each on 16 vCPUs (AMD EPYC, Intel Xeon).", "r²SCAN response to a field in VASP (again, by damped steps, as the Born charges had missed their sum rule) (99 atoms): 3,797 s on 16 vCPUs (AMD EPYC).", "r²SCAN+rVV10 force constants in VASP, with no result: 470 s on 16 vCPUs (AMD EPYC).", "r²SCAN+rVV10 elastic constants in VASP, 6 runs (99 to 101 atoms): 669 to 1,065 s each on 16 vCPUs (AMD EPYC, Intel Xeon).", "HSE06 levels in VASP, 4 runs (99 to 101 atoms): 57 to 91 s each on 16 vCPUs (AMD EPYC, Intel Xeon).", "r²SCAN optical spectrum in VASP, 4 runs (99 to 101 atoms): 222 to 393 s each on 16 vCPUs (AMD EPYC, Intel Xeon).", "r²SCAN response to a field in VASP, with no result, 2 runs: 2,737 to 2,810 s each on 16 vCPUs (AMD EPYC).", "r²SCAN+rVV10 force constants in VASP (101 atoms): 579 s on 16 vCPUs (AMD EPYC)."]}